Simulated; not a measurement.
{"title": "Later ligand exchange, on hydroxylated α-Al₂O₃(0001), with 15.3 bridging OH per nm²: first Al(acac)₃ binds at O–H and loses acac as Hacac; and in this step the grafted group loses acac as Hacac to another O–H", "sort": "later ligand exchange", "process": "Steps of this sort occur in a precursor's half-cycle of atomic layer deposition. These molecules and this surface are one of many combinations that were calculated for comparison, and need not be a working process.", "equation": "O–H* + O–Al(acac)₂* → (O)₂Al(acac)* + Hacac", "notation": "A star marks what is bound to the surface. The atoms before a grafted atom count the surface's hydrogens that its ligands have taken, and it may be bonded to more. acac is acetylacetonato.", "surface": "hydroxylated α-Al₂O₃(0001), with 15.3 bridging OH per nm², carrying the product of O–H* + Al(acac)₃ → O–Al(acac)₂* + Hacac. Its Al atom is bonded to one O and two OH of the face's own", "molecules": ["Al(acac)₃, tris(acetylacetonato)aluminium", "Hacac, acetylacetone (enol)"], "series": [{"series": "on several surfaces: first Al(acac)₃ binds at X–H and loses acac as Hacac; and in this step the grafted group loses acac as Hacac to another X–H", "what_changes": "the surface", "here": "hydroxylated α-Al₂O₃(0001), with 15.3 bridging OH per nm²"}, {"series": "on hydroxylated α-Al₂O₃(0001), with 15.3 bridging OH per nm²: first AlL₃ binds at O–H and loses L as HL; and in this step the grafted group loses L as HL to another O–H", "what_changes": "the ligand L", "here": "acac"}, {"series": "on hydroxylated α-Al₂O₃(0001), with 15.3 bridging OH per nm²: Al(acac)₃ loses one acac after another, the first as it arrives from the gas", "what_changes": "the number of ligands already lost", "here": 1}], "method": {"slab": "The slab was cut from the bulk crystal, with 4 Al–O₃–Al layers, of which the lowest is held. Each outer Al was replaced by three H. Its back is bare and relaxed. The cell has r²SCAN+rVV10's own lattice constants. For this record DFT relaxed all but the 35 held atoms of the slab's 182 (Al₅₀C₁₀H₃₄O₈₈), in a periodic cell of 12.58 by 12.58 Å at 120° (1.37 nm²) that is 25 Å high. Any DFT that went into making the slab beforehand, as for its lattice constants, was done in our DFT code, another plane-wave PAW code.", "dft": "Plane-wave PAW DFT in VASP 6.6.1, with a cutoff of 500 eV, the Γ point alone, Gaussian smearing of 0.01 eV and a dipole correction. Each gas is one molecule in a box, at the same cutoff. The PAW datasets are VASP's Al, C_GW_new, H_GW and O_GW_new, whose projectors are applied in real space on slabs. Structures were converged on r²SCAN+rVV10's own forces, to 0.03 eV/Å unless a doubt says otherwise, by our optimiser, in which a learned potential only chooses the next point. Each energy is then a single point from a fresh start, with its total moment held at a whole number. Where a closed shell on a slab had orbitals that polarise easily, or a narrow gap, a start with opposed moments was tried too, and a triplet if that won, if the gap was narrow or, in r²SCAN+rVV10, if one atom had filled and empty levels close together. A molecule with a small gap was tried at other total moments. Other methods began from r²SCAN+rVV10's moments, and on a slab kept an open shell's total. The lowest state is given, and that search can miss a lower one. The values in HSE06-D3(BJ), rev-vdW-DF2 and RPBE are such single points on r²SCAN+rVV10's structures, and not those methods' own minima or saddles. RPBE has no dispersion term, so can put a state that dispersion binds, as it does a large adsorbed molecule, far too high. Short launches in RPBE start each run, seed its spins, and print the charges of r²SCAN+rVV10's orbitals, which they then hold still. Their energies and forces, of which VASP can warn, aren't used.", "search": "Paths were searched with the potential PET-MAD (PET-MAD-S 1.6, learned from r²SCAN without spin), with D3(BJ) added. From 30 choices of reacting atoms it relaxed 224 poses with the bonds half made, tried to climb from 32 of them to saddles, and drove the bonds from 20 other starts, and found 17 paths, repeats included. The choices were of these sorts: at an OH bonded to three Al, with that group's own hydrogen; at an OH bonded to two Al, with that group's own hydrogen; at an OH bonded to three Al, with the proton of a neighbour, an OH bonded to two Al; at an OH bonded to two Al, with the proton of a neighbour, an OH bonded to two Al; at an OH bonded to three Al, with the proton of a neighbour, an OH bonded to three Al. A second learned potential made 192 further searches for saddles. 4 of the lowest paths were then tried in DFT. The record gives one that runs downhill from the gas if there is one, and otherwise the lowest, preferring those without side reactions. Each saddle has a negative curvature in DFT, and was followed down on both sides. A lower path, or another reaction altogether, may exist.", "zero_point_terms": "They are harmonic, from the vibrations of 14 atoms at and around the reacting bonds, with all the others held. Each is for r²SCAN+rVV10's own states, and needn't suit a method whose value is between others. None is given for a value whose free molecule isn't wholly among those atoms. DFT's are from central differences of 0.03 Å, which soften the turning of an X–H, so that a free H₂'s or HF's reads up to about 200i cm⁻¹. "}, "known_errors": ["This sort of step missed our check against measurements. Against 4 measured apparent activation energies, of silanes with silica's OH and of water with Al–CH₃, with zero-point terms added, r²SCAN+rVV10 was off by 0.27 eV on average (31% of their mean size), and too low in 2. On the same structures the error was 0.26 eV (30%) in HSE06-D3(BJ), 0.28 eV (33%) in rev-vdW-DF2, 0.48 eV (56%) in RPBE. Of 5 differences over 0.3 eV between those cases, r²SCAN+rVV10 had the right sign in 3, and was off by 0.45 eV (55%) on average. One reference was measured in supercritical CO₂, and one is our slope through two measured rates. No barrier of a metal precursor, or on a nitride, was checked. As a rough test of energies, one molecule's ligand exchanges in r²SCAN+rVV10 released this share of a whole cycle's measured heat, which includes the film's condensation: 72% for Al₂O₃. These checks, and any counts of repeated searches, are from calculations in our DFT code, another code. On our DFT code's structures for 81 cases, VASP's barriers and energies differed from that code's by a mean 0.016 eV in r²SCAN+rVV10 (1.4% of their mean size), by 0.009 eV or less in HSE06-D3(BJ) and RPBE (under 1%), and by 0.031 eV in rev-vdW-DF2 (3%). In the 38 quickest of 64 cases that were repeated whole, r²SCAN+rVV10's values differed by a median 0.013 eV (1%). But three of those searches ended with another path or site, and had values up to fourfold, or 1.5 eV, apart.", "In 97 random steps of this kind, searched with one potential, a second search with twice the tries found a path more than 0.1 eV lower, or one with no barrier, in 16, where barriers averaged 0.9 eV. Three slower ones hadn't ended, and neither search can find a mechanism that wasn't among its routes.", "In our DFT code, a finer k-mesh moved barriers and reaction energies by under 0.01 eV on average (under 1%), and by 0.17 eV at most.", "Energies are electronic ones, extrapolated to no smearing, with no zero-point, thermal or entropy terms and no spin–orbit coupling. They hold for this slab and coverage, and the slab's size wasn't varied for this case."], "doubts": ["Some of these results are doubtful; see the notes after them."], "reacting_bonds": {"site_and_mechanism": "at an OH bonded to three Al, with that group's own hydrogen", "bonds_to_form": ["H150–O157"], "bonds_to_break": ["O128–H150"], "bonds_free_to_break_or_stay": ["Al154–O157", "Al154–O161"]}, "outcome": "One saddle was found on the path. The path's largest rise is from the surface before the step to the products apart.", "values": [{"quantity": "barrier", "definition": "The energy of the saddle less that of the surface before the step. The path itself starts 0.12 eV above the latter, and no barrier between those two was calculated.", "eV": {"r²SCAN+rVV10": 0.62, "HSE06-D3(BJ)": 0.69, "rev-vdW-DF2": 0.62, "RPBE": 1.04}, "agreement": "The slab's 3 methods with dispersion span 0.07 eV, or 11% of r²SCAN+rVV10's value.", "zero_point_term_to_add_eV": {"r²SCAN+rVV10": -0.03}}, {"quantity": "reverse barrier", "definition": "The energy of the saddle less that of the path's end.", "eV": {"r²SCAN+rVV10": 0.19, "HSE06-D3(BJ)": 0.22, "rev-vdW-DF2": 0.22, "RPBE": 0.33}, "agreement": "The slab's 3 methods with dispersion span 0.03 eV, or 16% of r²SCAN+rVV10's value.", "zero_point_term_to_add_eV": {"r²SCAN+rVV10": -0.03}}, {"quantity": "largest rise", "definition": "Each method's own largest rise from one state to a later one, between the reactants and the products, among the states that it calculated. In r²SCAN+rVV10 it's from the surface before the step to the products apart.", "eV": {"r²SCAN+rVV10": 1.9, "HSE06-D3(BJ)": 1.83, "rev-vdW-DF2": 1.67, "RPBE": 1.04}, "agreement": "The slab's 3 methods with dispersion span 0.23 eV, or 12% of r²SCAN+rVV10's value."}, {"quantity": "reaction energy", "definition": "The energy of the products apart less that of the surface before the step. It's negative where the step releases energy. The surface after was relaxed from this path's end, and may not be in its lowest form.", "eV": {"r²SCAN+rVV10": 1.9, "HSE06-D3(BJ)": 1.83, "rev-vdW-DF2": 1.67, "RPBE": 0.3}, "agreement": "The slab's 3 methods with dispersion agree on the sign, and span 0.23 eV, or 12% of r²SCAN+rVV10's value. RPBE, without dispersion, has the same sign as r²SCAN+rVV10."}, {"quantity": "reaction energy to the lowest product found", "definition": "The same equation's energy, to the lowest product of a separate search over sites and conformers, which a learned potential proposed and DFT relaxed. No path to that product was calculated. This case's series take this value. Its route or site, before it relaxed: at an OH bonded to two Al, with that group's own hydrogen. In it O133 is bonded to Al154, Al107 and Al105; Al154 is bonded to O114, O133, O161, O122 and O157.", "eV": {"r²SCAN+rVV10": 1.13, "HSE06-D3(BJ)": 1.09, "rev-vdW-DF2": 0.95, "RPBE": -0.13}, "agreement": "The slab's 3 methods with dispersion agree on the sign, and span 0.18 eV, or 16% of r²SCAN+rVV10's value. RPBE, without dispersion, has the opposite sign to r²SCAN+rVV10."}, {"quantity": "reaction energy before anything leaves", "definition": "The energy of the path's end less that of the surface before the step.", "eV": {"r²SCAN+rVV10": 0.44, "HSE06-D3(BJ)": 0.47, "rev-vdW-DF2": 0.4, "RPBE": 0.71}, "agreement": "The slab's 3 methods with dispersion agree on the sign, and span 0.07 eV, or 16% of r²SCAN+rVV10's value. RPBE, without dispersion, has the same sign as r²SCAN+rVV10.", "zero_point_term_to_add_eV": {"r²SCAN+rVV10": 0.0}}, {"quantity": "desorption energy of what leaves", "definition": "The energy of the products apart less that of the path's end. It includes the surface's relaxation afterwards, and no barrier to it was searched for.", "eV": {"r²SCAN+rVV10": 1.46, "HSE06-D3(BJ)": 1.36, "rev-vdW-DF2": 1.28, "RPBE": -0.41}, "agreement": "The slab's 3 methods with dispersion agree on the sign, and span 0.18 eV, or 12% of r²SCAN+rVV10's value. RPBE, without dispersion, has the opposite sign to r²SCAN+rVV10."}], "notes": ["No rate is given, since the barrier or the vibrations that were calculated don't support one.", "HSE06-D3(BJ)'s exact exchange is on VASP's coarser grid (PRECFOCK = Fast). "], "states": {"about": "All of these are r²SCAN+rVV10's, unless a key names another method. An atom's number is its place in the cell, and a bonded neighbour is any atom within about 1.3 times the sum of the covalent radii, which at a saddle can be a mere contact. Energies count from the surface before the step, with any arriving gas far away. An imaginary wavenumber is from DFT's curvature along a direction that the optimiser's model gave, so its size is roughly a lower limit. Stiff vibrations are the harmonic ones above 1300 cm⁻¹, of the atoms around the reacting bonds alone. A slab's gap and edges are those of the whole thin slab at its k-points, surface states and underside included, so they aren't the material's own. Where a molecule has no bound empty level, its LUMO is a state of its box. The dipole is the whole cell's, and is positive where its positive end is on top. Bader's charges are from VASP's smooth valence density, in basins that critic2 found, and in tests lay up to 0.23 e from those of our DFT code (about 6% of Si's, and 10% of H's). Bader's charges are left out where their basins were doubtful, and on a slab with covalent bonds between like atoms, where their signs can mislead. Hirshfeld's are on another scale, and are usually several times smaller. ", "in_order": [{"state": "the surface before the step", "is": "a minimum", "energy_eV": 0.0, "lengths_Å": {"H150–O157": 2.84, "O128–H150": 0.98, "Al154–O157": 3.64, "Al154–O161": 1.83}, "stiff_vibrations_per_cm": [1433, 1634, 3418, 3538], "bonded_neighbours_Å": {"O128": "H150 0.98, Al109 1.85, Al154 1.95, Al100 2.07", "H150": "O128 0.98", "Al154": "O114 1.79, O161 1.83, O171 1.88, O175 1.91, O128 1.95, O121 2.03", "O157": "C156 1.24", "O161": "C159 1.30, Al154 1.83"}, "hirshfeld_charges_e": {"O128": -0.23, "H150": 0.14, "Al154": 0.45, "O157": -0.2, "O161": -0.21}, "gap_eV": {"r²SCAN+rVV10": 3.22, "HSE06-D3(BJ)": 4.2}, "band_edges_from_the_vacuum_eV": {"r²SCAN+rVV10": {"highest_filled": -5.13, "lowest_empty": -1.91}, "HSE06-D3(BJ)": {"highest_filled": -5.69, "lowest_empty": -1.5}}, "dipole_e_Å": 0.87}, {"state": "the path's start", "is": "a minimum", "energy_eV": 0.12, "lengths_Å": {"H150–O157": 2.02, "O128–H150": 0.98, "Al154–O157": 3.77, "Al154–O161": 1.8}}, {"state": "the saddle", "is": "a saddle", "energy_eV": 0.62, "lengths_Å": {"H150–O157": 1.01, "O128–H150": 1.84, "Al154–O157": 3.41, "Al154–O161": 1.86}, "angles_deg": {"O128–H150–O157": 158, "Al154–O157–H150": 22}, "stiff_vibrations_per_cm": [1378, 1412, 1615, 3035, 3552], "bonded_neighbours_Å": {"O128": "Al109 1.79, Al154 1.85, Al100 2.05", "H150": "O157 1.01", "Al154": "O114 1.80, O128 1.85, O161 1.86, O171 1.89, O175 1.94, O121 1.96", "O157": "H150 1.01, C156 1.32", "O161": "C159 1.25, Al154 1.86"}, "bader_charges_e": {"O128": -1.62, "H150": 0.69, "Al154": 2.53, "O157": -1.23, "O161": -1.32}, "hirshfeld_charges_e": {"O128": -0.36, "H150": 0.13, "Al154": 0.43, "O157": -0.11, "O161": -0.16}, "gap_eV": {"r²SCAN+rVV10": 2.75, "HSE06-D3(BJ)": 3.92}, "dipole_e_Å": 1.05}, {"state": "the path's end", "is": "a minimum", "energy_eV": 0.44, "lengths_Å": {"H150–O157": 1.01, "O128–H150": 2.89, "Al154–O157": 3.92, "Al154–O161": 1.92}, "stiff_vibrations_per_cm": [1328, 1516, 1565, 2881, 3554], "bonded_neighbours_Å": {"O128": "Al109 1.76, Al154 1.81, Al100 1.93", "H150": "O157 1.01", "Al154": "O114 1.81, O128 1.81, O171 1.89, O161 1.92, O175 1.95, O121 1.97", "O157": "H150 1.01, C156 1.32", "O161": "C159 1.27, Al154 1.92"}, "bader_charges_e": {"O128": -1.63, "H150": 0.69, "Al154": 2.52, "O157": -1.23, "O161": -1.3}, "hirshfeld_charges_e": {"O128": -0.38, "H150": 0.13, "Al154": 0.43, "O157": -0.12, "O161": -0.13}, "gap_eV": {"r²SCAN+rVV10": 2.51, "HSE06-D3(BJ)": 3.66}, "dipole_e_Å": 1.18}, {"state": "the surface after the step", "is": "a minimum", "stiff_vibrations_per_cm": [3518], "bonded_neighbours_Å": {"O128": "Al109 1.77, Al154 1.78, Al100 1.92", "Al154": "O114 1.77, O128 1.78, O121 1.86, O171 1.86, O175 1.89"}, "bader_charges_e": {"O128": -1.64, "Al154": 2.5}, "hirshfeld_charges_e": {"O128": -0.38, "Al154": 0.51}, "gap_eV": {"r²SCAN+rVV10": 2.94, "HSE06-D3(BJ)": 4.12}, "band_edges_from_the_vacuum_eV": {"r²SCAN+rVV10": {"highest_filled": -5.0, "lowest_empty": -2.06}, "HSE06-D3(BJ)": {"highest_filled": -5.8, "lowest_empty": -1.68}}, "dipole_e_Å": 1.1}, {"state": "the leaving gas", "is": "a molecule of C₅H₈O₂", "lengths_Å": {"H150–O157": 1.04}, "stiff_vibrations_per_cm": [1331, 1546, 1631, 2523], "bonded_neighbours_Å": {"H150": "O157 1.04", "O157": "H150 1.04, C156 1.31", "O161": "C159 1.26"}, "hirshfeld_charges_e": {"H150": 0.11, "O157": -0.17, "O161": -0.23}, "homo_lumo_gap_eV": {"r²SCAN+rVV10": 4.03, "HSE06-D3(BJ)": 4.89}}]}, "structures": {"about": "Positions in Å of the reacting groups and the atoms that hold them, with the vacuum along +z. The slab is periodic in its plane, so two bonded atoms may be printed a cell apart. The minima and saddles are r²SCAN+rVV10's.", "the path's start": "Al100 1.75 5.29 11.20; Al109 3.58 3.13 11.73; O114 1.65 6.51 12.58; O121 0.70 4.31 12.61; O128 3.19 4.50 12.90; H150 3.99 4.69 13.44; Al154 1.78 5.32 13.94; C155 7.15 5.08 16.24; C156 5.76 5.30 15.68; O157 5.29 4.38 14.96; C158 5.10 6.52 15.97; C159 3.80 6.84 15.59; C160 3.24 8.21 15.81; O161 3.03 5.98 15.05; H162 7.58 5.99 16.66; H163 7.09 4.33 17.03; H164 7.79 4.67 15.46; H165 5.67 7.28 16.51; H166 3.94 8.87 16.31; H167 2.97 8.62 14.83; H168 2.32 8.13 16.39; O171 0.34 6.00 14.91; O175 1.66 3.68 14.95", "the saddle": "Al100 1.82 5.25 11.28; Al109 3.56 3.21 11.76; O114 1.57 6.57 12.59; O121 0.63 4.29 12.66; O128 3.10 4.62 12.75; H150 4.12 4.48 14.28; Al154 1.80 5.32 13.86; C155 6.83 4.43 16.03; C156 5.55 5.01 15.52; O157 4.81 4.10 14.91; C158 5.23 6.33 15.67; C159 3.95 6.88 15.36; C160 3.69 8.33 15.57; O161 3.00 6.15 15.02; H162 7.42 5.17 16.56; H163 6.60 3.59 16.69; H164 7.41 4.02 15.19; H165 5.98 6.99 16.09; H166 4.59 8.90 15.79; H167 3.20 8.72 14.67; H168 2.98 8.44 16.40; O171 0.36 5.92 14.94; O175 1.84 3.72 14.96", "the path's end": "Al100 1.84 5.25 11.28; Al109 3.56 3.20 11.74; O114 1.58 6.59 12.62; O121 0.62 4.28 12.69; O128 3.07 4.65 12.63; H150 4.50 5.05 15.12; Al154 1.88 5.28 13.84; C155 7.32 6.20 16.09; C156 5.88 6.14 15.75; O157 5.48 4.94 15.36; C158 5.02 7.20 15.84; C159 3.66 7.10 15.43; C160 2.74 8.25 15.50; O161 3.24 5.97 15.01; H162 7.69 7.23 16.09; H163 7.50 5.75 17.07; H164 7.89 5.60 15.36; H165 5.40 8.16 16.17; H166 3.14 9.06 16.10; H167 2.56 8.61 14.47; H168 1.77 7.91 15.88; O171 0.51 5.88 15.00; O175 1.99 3.67 14.93"}, "notes_on_the_results": {"doubts": ["This path's product lies 0.8 eV above the lowest that was found in r²SCAN+rVV10, so the rise to it is this path's alone, and the step's may be far lower."]}, "run_times": ["search for the lowest product with the learned potential PET-MAD and D3(BJ), 2 runs (182 to 197 atoms): 1,218 to 1,417 s each on 16 vCPUs (AMD EPYC, Intel Xeon).", "first guesses at the step's saddles with the learned potential PET-MAD and D3(BJ), 2 runs (182 to 197 atoms): 869 to 1,346 s each on 16 vCPUs (AMD EPYC, Intel Xeon).", "relaxations with a learned potential, and not DFT, 2 runs (167 to 182 atoms): 37 to 85 s each on one shared H100.", "checks of the proposed structures with the learned potential PET-MAD and D3(BJ), 3 runs (182 to 197 atoms): 139 to 417 s each on 8 vCPUs (AMD EPYC, Intel Xeon).", "r²SCAN+rVV10 relaxation in VASP, with the learned potential PET-MAD choosing the steps, 12 runs (154 to 182 atoms): 409 to 1,406 s each on 32 vCPUs (AMD EPYC, Intel Xeon).", "r²SCAN+rVV10 single point in VASP, after a rough start in RPBE, 15 runs (154 to 182 atoms): 281 to 2,669 s each on 32 vCPUs (AMD EPYC, Intel Xeon).", "r²SCAN+rVV10 relaxation of a molecule in VASP, with the learned potential PET-MAD choosing the steps, 4 runs (15 to 43 atoms): 302 to 5,948 s each on 8 vCPUs (AMD EPYC).", "r²SCAN+rVV10 single point of a molecule in VASP, after a rough start in RPBE, 3 runs (15 to 43 atoms): 179 to 3,876 s each on 8 vCPUs (AMD EPYC, Intel Xeon).", "search for the step's paths with the learned potential PET-MAD and D3(BJ) (182 atoms): 6,822 s on 16 vCPUs (AMD EPYC).", "searches for saddles and their ends with a learned potential, and not DFT, 3 runs (182 atoms): 66 to 473 s each on one shared H100.", "turning groups about their bonds, with no energies: 4 s on 4 vCPUs (Intel Xeon).", "r²SCAN+rVV10 search for saddles and their ends in VASP, with the learned potential PET-MAD choosing the steps (182 atoms): 6,869 s on 32 vCPUs (AMD EPYC).", "rev-vdW-DF2 single point in VASP, after a rough start in RPBE, 5 runs (167 to 182 atoms): 288 to 868 s each on 16 vCPUs (AMD EPYC, Intel Xeon).", "RPBE single point in VASP, after a rough start in RPBE, 5 runs (167 to 182 atoms): 240 to 726 s each on 16 vCPUs (AMD EPYC, Intel Xeon).", "HSE06-D3(BJ) single point in VASP, after a rough start in RPBE, 5 runs (167 to 182 atoms): 636 to 914 s each on 32 vCPUs (AMD EPYC, Intel Xeon).", "rev-vdW-DF2 single point of a molecule in VASP, after a rough start in RPBE (15 atoms): 584 s on 8 vCPUs (AMD EPYC).", "RPBE single point of a molecule in VASP, after a rough start in RPBE (15 atoms): 133 s on 8 vCPUs (AMD EPYC).", "HSE06-D3(BJ) single point of a molecule in VASP, after a rough start in RPBE (15 atoms): 69 s on 8 vCPUs (AMD EPYC).", "r²SCAN+rVV10 force constants by finite differences in VASP, 4 runs (167 to 182 atoms): 5,670 to 11,491 s each on 32 vCPUs (AMD EPYC).", "r²SCAN+rVV10 force constants by finite differences in VASP (15 atoms): 1,677 s on 8 vCPUs (AMD EPYC)."]}